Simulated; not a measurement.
{"formula": "CaMnOS", "space_group": "Cmc2_1", "property": "magnetocrystalline anisotropy and orbital moments", "method": {"name": "r²SCAN with spin–orbit coupling, in the projected form, by second variation, without the spins' canting", "program": "dft", "known_error": "On insulators with first-row d³ or high-spin d⁵ ions in our tests, it missed the measured anisotropy by up to 0.35 meV per magnetic atom. On eight of those in the DFT code, second variation missed by up to 0.13 meV, which was half of that crystal's measured value, and gave the wrong sign for one with a tiny anisotropy. r²SCAN has no unique form for spins that can tilt. On 60 random magnets with small cells, in the DFT code but with older PAW data and coarser k-meshes, the spin–orbit part in its multicollinear form, which we trust less, differed from the projected form's by a median of 21%, and had the other sign for 6."}, "notes": ["The anisotropy is for 0 K, and includes the dipolar energy. We haven't tested the orbital moments against measurements.", "The remaining notes are on the crystal's structure and ground state.", "r²SCAN can choose the wrong magnetic order, or give one to a crystal that really has none."], "caution": "The crystal's structure or ground state is in some doubt; see the notes after the results.", "structure": {"cell": {"a": 3.765, "b": 13.369, "c": 5.754}, "sites": [["Ca", "4a", 0, 0.1643, 0], ["Mn", "4a", 0, 0.4408, 0.0922], ["O", "4a", 0, 0.429, 0.4382], ["S", "4a", 0, 0.1675, 0.4936]], "relaxed_in": "r²SCAN", "starting_structure": "a calculated one from the Open Quantum Materials Database"}, "values": {"anisotropy_constant_MJ_per_m3": 0.01, "anisotropy_energy_meV_per_magnetic_atom": 0.0046, "easy_axis": "c", "hard_axis": "[230]", "direction_is_clear_of_the_known_error": false, "orbital_moments_μB": {"spins along c": {"Mn": 0.004}, "spins along [1 −0.05 0]": {"Mn": 0.002}}}, "ground_state": {"method": "r²SCAN", "program": "dft", "energy_above_hull_meV_per_atom": 0, "magnetic_order": "antiferromagnetic"}, "notes_on_the_results": {"notes": ["In the calculated order, spins are opposed in all of the Mn–Mn pairs at 3.28 Å and in all at 3.77 Å. The real crystal's pattern can be another.", "Spin–orbit coupling is added to the collinear state by second variation. In r²SCAN the spin moments within atomic spheres are Mn ±3.73 μB. Without spin–orbit coupling, and on a rough k-mesh, the gap is about 2.7 eV.", "The easiest direction comes out as c. Spins along [1 −0.05 0] cost 0.0046 meV per magnetic atom more, and along [230], the hardest, 0.0092. The barrier between the first two is K = 0.0101 MJ/m³, to within about 0.0010 from the k-points and their smearing. K is less than semilocal functionals usually miss by in an insulator, so which direction is easier isn't settled. The order has less symmetry than the crystal, and this is for the domain whose spins are reversed by the shortest step along [1 −1 0] and kept by that along [110].", "In meV per magnetic atom, the energy along [1 −0.05 0] less that along c is made of +0.0111 from spin–orbit coupling in second variation and −0.0065 from the dipolar fields between the atoms (without a sample's shape). Half the change in each element's spin–orbit energy is Ca −0.0003, Mn +0.0047, O −0.0127, S +0.0204. That splits what two elements cause together equally between them, and would add up to the first part if second order were exact.", "Orbital moments are means over a site's atoms, projected on orthogonalised (Löwdin) atomic orbitals, in second variation, and positive where parallel to the atom's spin.", "The dipolar part is summed over the spin density of the run without spin–orbit coupling. It leaves out each atom's field on itself, taking an atom to be all the points that lie nearest to it. With touching spheres as the atoms, it would be −0.0230 meV per magnetic atom, in place of −0.0065.", "In its projected form, r²SCAN sees the spin density only along the direction that is being tested, so a tilt of the spins away from that direction has no exchange field. Symmetry lets the spins cant when they lie along some of these directions. The projected form leaves out the energy of that canting, which can exceed the whole anisotropy, and reverse its sign. Second variation in the multicollinear form, which includes canting but can also give an ion a false anisotropy, above all one of spin ½, would make the whole energy along [1 −0.05 0] less that along c +0.0078 meV per magnetic atom, in place of +0.0046.", "The finest k-mesh has 288 points, with a smearing of 0.05 eV. The directions are compared by their free energies at that smearing. The PAW data and the cutoff, of 594 eV, are the defaults of the DFT code.", "The remaining notes are on the crystal's structure and ground state.", "Without a U, the gap in r²SCAN of a compound with moments on an open d shell can be several times too narrow."]}, "run_times": {"this_property": ["r²SCAN single point (16 atoms, 36 k-points, spin-polarised): 13 s on 4 vCPUs (Intel Xeon).", "NumPy and SciPy, dipolar sum over the spin density: 5 s on 4 vCPUs (Intel Xeon).", "r²SCAN single point with force-theorem magnetic anisotropy, continued from the converged state, 2 runs (16 atoms, 36 k-points, 288-point k-mesh for the non-self-consistent bands, spin-polarised): 3.5 to 4.5 min each on 4 vCPUs (Intel Xeon).", "Together these used 33 vCPU-minutes."]}}